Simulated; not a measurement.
{"formula": "Ca2YVO6", "space_group": "P2_1/c", "property": "electronic permittivity and Born charges", "method": {"name": "HSE06 perturbation theory, with the ions held, on the structure from r²SCAN", "program": "dft", "known_error": "In our tests of HSE06 on 19 crystals without moments, the electronic permittivity was typically 2% from the measured one, and at worst 35% too low."}, "notes": ["The indices and the reflectance, at normal incidence, hold well below the gap and above the vibrations, and the polarisability is by Clausius and Mossotti's relation. A single permittivity is a mean over directions, and the single index and the reflectance follow from the mean electronic permittivity. The principal indices are listed lowest first, and the birefringence is their spread.", "Tensors have x along a and y in the plane of a and b, and a Born tensor is that of the atom at its site's listed position, with a row for each direction of the field. An element's sites are numbered in the structure's order.", "The structure's stability wasn't tested in HSE06.", "The remaining notes are on the crystal's structure and ground state.", "In our tests on thirteen oxides of pentavalent V, the gap in r²SCAN was from 13% narrower than the measured one to 30% wider, and more often wider."], "caution": "Some of these results are doubtful; see the notes after them.", "values": {"electronic_permittivity": 4.8, "refractive_index": 2.19, "principal_refractive_indices": [2.169, 2.195, 2.208], "birefringence": 0.039, "reflectance_below_the_gap": 0.139, "electronic_polarisability_Å3_per_formula_unit": 16.4, "electronic_permittivity_tensor": [[4.76, 0, -0.06], [0, 4.87, 0], [-0.06, 0, 4.77]], "born_charges_e": [{"site": "Ca", "mean": 2.42, "tensor": [[2.45, -0.13, -0.15], [-0.2, 2.42, 0.11], [0.06, 0.25, 2.37]]}, {"site": "Y", "mean": 4.82, "tensor": [[4.72, -0.56, 0.81], [0.44, 4.97, 0.08], [-0.66, 0.33, 4.78]]}, {"site": "V", "mean": 7.36, "tensor": [[7.33, -0.42, -0.56], [0.16, 7.45, -0.11], [0.26, -0.15, 7.31]]}, {"site": "O1", "mean": -2.83, "tensor": [[-2.04, 0.02, -0.56], [-0.12, -1.75, 0.26], [-0.54, 0.23, -4.71]]}, {"site": "O2", "mean": -2.84, "tensor": [[-3.61, 1.48, 0.3], [1.47, -3.08, -0.19], [0.35, -0.16, -1.82]]}, {"site": "O3", "mean": -2.84, "tensor": [[-2.83, -1.41, 0.28], [-1.46, -3.81, 0.46], [0.33, 0.5, -1.88]]}]}, "structure": {"cell": {"a": 5.474, "b": 5.692, "c": 9.544, "beta": 124.45}, "sites": [["Ca", "4e", 0.264, 0.0557, 0.7481], ["Y", "2a", 0, 0, 0], ["V", "2d", 0.5, 0, 0.5], ["O", "4e", 0.1702, 0.0392, 0.2732], ["O", "4e", 0.2727, 0.6815, 0.05], ["O", "4e", 0.3837, 0.2238, 0.0601]], "relaxed_in": "r²SCAN", "starting_structure": "a guess, made by putting other elements into a known structure and scaling its cell"}, "ground_state": {"method": "r²SCAN", "program": "dft", "energy_above_hull_meV_per_atom": 111, "magnetic_order": "none"}, "notes_on_the_results": {"notes": ["Those differ slightly, which adds to the error of any difference between the runs, and can by itself fail a check.", "The field's k-mesh was a little too coarse. So HSE06's response is corrected by two thirds of the change that r²SCAN shows from that mesh to a converged one, since HSE06's electronic permittivity changed by about that share in our tests. Uncorrected, the mean electronic permittivity is 4.77."]}, "run_times": {"this_property": ["HSE06 single point (20 atoms, 24 k-points): 20 s on 16 vCPUs (Intel Xeon).", "HSE06 DFPT permittivity and Born charges with their ground state (20 atoms, 24 k-points): 15 min on 16 vCPUs (Intel Xeon).", "r²SCAN DFPT permittivity and Born charges with their ground state (20 atoms, 24 k-points): 78 s on 16 vCPUs (Intel Xeon).", "r²SCAN DFPT permittivity and Born charges with their ground state (20 atoms, 75 k-points, further k-points of its own for the field's response): 28 s on 16 vCPUs (Intel Xeon).", "Together these used 4.7 vCPU-hours."]}}